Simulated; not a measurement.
{"formula": "PtAgAu4", "space_group": "Cmmm", "property": "optical response and colour of a metal", "method": {"name": "r²SCAN", "program": "dft", "known_error": "In our tests on 21 metals, its reflectance near 633 nm missed the measured one by 4 percentage points in the median, but by 19 to 28 in copper, TiN and AuAl₂, and in an earlier test by 38 in VN."}, "notes": ["The spectrum is that of independent particles, without local fields or spin–orbit coupling. The free electrons' damping isn't calculated, but taken as 0.1 eV. The transitions between bands are smeared by 0.1 eV, and their lifetimes, which would smooth peaks and dips, are left out.", "A reflectance is a flat surface's at normal incidence, and the colour is that of its mirror reflection in daylight. They and ε are means over polarisations. The film is free-standing and has that mean ε, and the sunlight is AM1.5G. The sphere is far smaller than the wavelength, and a value for a range is a mean over photon energy.", "r²SCAN puts the filled d bands of Au too high, so any transitions from them begin too low, in a true metal by some tenths of an eV.", "The lowest plasmon is taken as the first energy at which ε₁ rises through zero with an ε₂ under 2, or under 5 if that zero is sharp."], "values": {"unscreened_plasma_energy_of_free_electrons_eV": 6.65, "least_unscreened_plasma_energy_over_polarisations_eV": 6.26, "polarisation_of_plasmon_and_onset": "none, as they are those of the mean ε", "lowest_plasmon_eV": null, "interband_onset_eV": null, "reflectance_percent": {"450 nm": 54, "550 nm": 59, "633 nm": 63, "650 nm": 64}, "permittivity_at_633_nm": {"ε1": -8.8, "ε2": 15}, "interband_ε2": {"0.5 eV": 57, "0.75 eV": 31, "1 eV": 27, "1.25 eV": 17, "1.5 eV": 16, "2 eV": 14, "3 eV": 9.2, "5 eV": 4.9}, "plasmonic_quality_−ε1/ε2_at_633_nm": 0.58, "colour_CIELAB": {"L*": 82, "a*": 1, "b*": 5, "C*": 5}, "sunlight_absorbed_by_an_opaque_piece_percent": 31, "daylight_through_a_10_nm_film_percent": 30, "width_of_hyperbolic_range_eV": 0.0, "absorption_of_a_small_sphere_in_water_um2_per_um3": {"400 to 700 nm": 22, "700 to 1350 nm": 4.7}, "mean_interband_ε2_from_800_to_2500_nm": 27}, "structure": {"cell": {"a": 4.174, "b": 11.931, "c": 4.11}, "sites": [["Pt", "2a", 0, 0, 0], ["Ag", "2c", 0.5, 0, 0.5], ["Au", "4i", 0, 0.3346, 0], ["Au", "4j", 0, 0.1632, 0.5]], "relaxed_in": "r²SCAN", "starting_structure": "a calculated one from the Alexandria database"}, "ground_state": {"method": "r²SCAN", "program": "dft", "energy_above_hull_meV_per_atom": 18, "magnetic_order": "none"}, "notes_on_the_results": {"notes": ["The free electrons' plasma energy is 6.65 eV (6.3 along a, 6.8 along b and 6.9 along c). The mean ε₁ first rises through zero at 5.38 eV, but with an ε₂ of 4.7 that is too damped to count as a plasmon. With such a loss a zero counts only if its width is under a fifth of its energy, and this one's width is more than that energy. The mean ε has no plasmon up to 24 eV.", "The mean ε₂ of the transitions between bands is already over 1 at 0.3 eV, the lowest energy that is looked at, so no onset is given.", "At 633 nm, depending on the polarisation, it reflects 66% along a, 62% along b and 62% along c, a contrast of 4 points.", "The absorption of a small sphere of it in water has no strong, clear peak between 0.5 and 5 eV, but rises to 78 μm² per μm³ by 5 eV. The sphere's plasmon needs ε₁ near −3.5 and a small ε₂.", "From 5.19 eV to 5.49 eV, ε₁ is negative for one polarisation and positive for another. But to count as hyperbolic it has to be larger in size than ε₂ in both, and no such range is 0.05 eV wide. Within that stretch it comes nearest at 5.38 eV, where ε is −0.01 + 4.7i along a, −0.12 + 4.4i along b and 0.12 + 4.9i along c."]}, "run_times": {"this_property": ["r²SCAN single point with independent-particle optics (6 atoms, 576 k-points, 288-point k-mesh for the optics, 95 bands, k·p interpolation between the k-points): 85 s on 4 vCPUs (AMD EPYC)."]}}